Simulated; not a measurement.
{"material": "amorphous SiO₂/largely crystalline HfO₂ with an oxide layer of 50% La and 50% Lu, at 3.6×10¹⁴ cations/cm²", "family": "thinner and thicker dipole layers between amorphous silica and largely crystalline hafnia", "design": {"dopant": "Lu", "codopant": "La", "share": 50, "cations": 4}, "added_cations_1e14_per_cm2": {"La": 1.81, "Lu": 1.81}, "method": "Learned potentials made this structure. NEP89 quenched the two films, and PET-MAD relaxed them, and then, with every mass set to 25 u, melted the middle of the stack at 5000 K, held it at 3200 K for 4.5 ps, cooled it to 1400 K in 9 ps and then to 100 K, and relaxed it. r²SCAN at 500 eV (PAW, Γ point, dipole correction) then relaxed it for up to 12 steps, towards 0.12 eV/Å. Atoms tagged 0 stayed where the potentials put them, and those tagged 2 moved as one body. The undoped stacks' and crystalline oxides' values were calculated beforehand in the DFT code, with the same PAW files. A threshold shift is the vacuum step of a blank, which is the same stack with a layer of HfO₂, less this stack's. The blank's layer has as many cations as this one. What HSE06 adds to the blank is taken from a blank with eight. No cell was tested for whether bonds still join the silica to the hafnia.", "check_against_measurements": "At this dose the method failed its check. With La, Al and Y, mean shifts from the blank were 0.165 V off, where predicting no shift gives 0.166, though the three came out in the measured order. From the stack with no layer, which wasn't the check's zero, they were 0.05 V off. The measured values were interpolated or scaled from other doses, and the other elements and quantities are unchecked at this one. Measured with La alone, in other stacks: −55 mV for each 10¹⁴/cm² (Suarez-Segovia et al., IEEE Electron Device Letters), and −0.35 V from a cap of unknown dose (Sato et al., VLSI Symposium 2008). No measured shift was compared for Lu.", "limits": "There is no silicon channel, gate metal or fixed charge, and the layer was put at the interface by hand. The potentials have no explicit long-range electrostatics. PET-MAD's energies favour large dipoles more than r²SCAN's do, so it probably exaggerates differences between layers. The slab's free faces can set its gap. The melt's height is fixed by an assumed volume for each oxide, which the added thickness mostly repeats.", "note": "This is one small glass. Its step scatters from glass to glass by 0.6 to 1.2 V, depending on the layer, so only the mean of many is a prediction. A state's shares are as the DFT code divides it among the atoms, and another division would give other shares.", "zero_of_the_shifts": "The blank only adds HfO₂ to HfO₂, which should shift nothing, yet its vacuum step lies 0.21 ± 0.05 V from that of the stack with no layer, for an unknown cause. So the zero of these shifts is unsure by about that much, and those from the blank were mostly more negative than the measured ones.", "threshold_shift_of_all_cells_V": {"mean": -0.319, "standard_error": 0.07, "cells": 128, "mean_from_the_stack_with_no_layer": -0.106}, "r2SCAN": {"vacuum_step_hafnia_less_silica_eV": -2.084, "slab_gap_eV": 3.188, "highest_filled_state_shares": {"O": 0.95, "Si": 0.02, "Hf": 0.01, "Lu": 0.01, "La": 0.01}, "lowest_empty_state_shares": {"O": 0.42, "Si": 0.0, "Hf": 0.58, "Lu": 0.0, "La": 0.0}, "threshold_shift_V": 0.093, "largest_force_left_eV_per_angstrom": 0.103, "dopants": {"La": {"effective_coordination_number": 4.55, "oxygen_bond_angstrom": 2.371, "share_of_its_oxygens_on_Si": 0.5, "share_of_its_oxygens_on_Hf": 0.7}, "Lu": {"effective_coordination_number": 5.35, "oxygen_bond_angstrom": 2.223, "share_of_its_oxygens_on_Si": 0.18, "share_of_its_oxygens_on_Hf": 0.91}}, "Si_O_Si_bridges": 41, "oxygens_on_one_Si": 14, "O_O_bonds": 0}, "structure_from_the_learned_potentials": {"cell_angstrom": [10.5, 10.5, 28.0], "elements": "O O O Si O O O Si Si Si O O O O Si O O O O O O O O O O Si Si O O O Si Si O Si O O Si O O O Si Si Si O Si O O Si O O O O O O O O Si O Si O O Si Si O Si O Si Si O Si O O O Hf O O Hf O O Hf O O O Hf O O Hf Hf Hf O O Hf Hf O O O Hf Hf O O O O O O O Hf O Hf Hf Hf O O O O O O O Hf O O Hf O O Hf O Hf O O O Hf Hf O Hf O O O O O O O O Hf Hf O O Lu La O O O O O Lu La", "tags": "1001110110101101100000101001101011100010000010100111001000101100001101112212211111121222211122112122221221111212122211112211211111112121122221211111111111", "positions_angstrom": [[6.175, 8.225, 12.0], [8.244, 7.063, 5.176], [1.873, 1.411, 6.995], [2.125, 4.39, 10.563], [4.111, 4.541, 16.328], [2.141, 5.976, 10.175], [1.326, 9.439, 7.264], [6.358, 5.069, 10.57], [10.361, 2.968, 9.469], [7.905, 9.722, 8.471], [2.914, 2.907, 14.587], [9.821, 8.393, 6.454], [0.988, 9.882, 14.983], [1.484, 3.688, 11.907], [4.308, 3.884, 6.384], [7.032, 9.738, 9.844], [7.072, 0.086, 12.422], [9.495, 9.501, 8.801], [7.973, 9.884, 5.261], [5.726, 4.216, 5.661], [7.394, 2.097, 5.528], [3.8, 10.243, 7.489], [0.561, 1.452, 13.157], [7.485, 3.846, 7.578], [7.308, 5.728, 9.406], [7.238, 3.66, 5.965], [0.405, 1.994, 6.744], [2.421, 1.143, 11.43], [4.752, 10.34, 11.08], [1.698, 5.361, 7.731], [7.654, 9.954, 13.866], [2.68, 9.256, 8.112], [3.617, 3.829, 10.568], [3.101, 10.133, 11.168], [10.367, 1.97, 10.741], [7.784, 0.582, 7.591], [1.443, 4.853, 6.201], [3.001, 4.612, 5.69], [1.351, 3.57, 9.395], [8.394, 4.509, 5.186], [8.338, 4.94, 8.436], [3.43, 1.327, 7.385], [1.965, 6.646, 8.67], [0.536, 7.417, 8.727], [8.481, 7.441, 14.984], [4.382, 4.26, 7.988], [9.296, 4.17, 9.499], [0.031, 8.687, 7.857], [7.431, 8.528, 7.433], [2.535, 9.661, 9.688], [6.155, 2.646, 15.291], [2.705, 9.144, 12.351], [0.649, 3.451, 6.108], [0.347, 5.81, 5.397], [5.139, 6.02, 11.004], [4.195, 2.248, 6.297], [9.213, 5.822, 5.712], [9.158, 5.789, 7.339], [6.231, 9.659, 11.293], [9.852, 1.128, 5.864], [5.956, 3.526, 10.013], [9.642, 1.83, 14.031], [8.248, 0.815, 6.037], [3.086, 7.684, 8.052], [8.273, 8.459, 6.018], [10.147, 2.132, 8.14], [3.413, 4.443, 14.741], [4.475, 3.318, 9.319], [3.798, 1.894, 8.857], [1.134, 2.069, 11.765], [2.309, 5.622, 14.757], [7.038, 4.9, 12.067], [9.218, 1.081, 20.548], [5.294, 9.917, 21.249], [4.721, 4.685, 13.735], [4.02, 2.775, 22.447], [5.493, 6.238, 20.936], [3.707, 0.102, 15.195], [6.765, 9.409, 19.489], [3.037, 4.673, 18.378], [3.881, 2.683, 18.307], [9.528, 7.889, 20.199], [6.228, 8.04, 17.177], [2.914, 7.8, 22.193], [8.739, 8.382, 16.375], [1.126, 4.451, 20.753], [5.387, 2.704, 20.906], [7.847, 1.038, 22.084], [0.456, 6.447, 20.736], [9.236, 4.09, 17.242], [7.056, 6.579, 14.914], [5.621, 2.988, 17.068], [2.673, 4.454, 22.056], [3.474, 9.755, 22.642], [9.031, 3.966, 20.251], [7.208, 6.696, 19.832], [0.055, 2.649, 21.013], [7.6, 0.744, 18.627], [6.093, 8.186, 21.738], [6.942, 6.025, 22.434], [3.88, 4.358, 20.411], [6.408, 4.423, 20.529], [1.442, 4.3, 17.288], [8.808, 9.559, 22.047], [1.219, 8.395, 21.284], [7.916, 8.068, 18.35], [1.287, 9.774, 18.896], [5.773, 6.473, 12.901], [0.076, 2.656, 17.286], [8.068, 7.659, 21.608], [9.12, 9.703, 18.679], [9.216, 2.708, 22.566], [6.042, 0.79, 17.368], [1.542, 2.784, 22.618], [1.644, 6.209, 22.497], [1.198, 0.792, 21.078], [4.634, 7.201, 14.365], [2.03, 1.106, 14.914], [9.082, 6.377, 18.148], [0.942, 2.281, 19.132], [10.305, 9.888, 20.485], [3.947, 7.828, 20.535], [6.443, 9.867, 14.911], [5.078, 9.784, 16.359], [6.231, 0.095, 22.824], [7.943, 4.739, 18.598], [7.01, 2.769, 18.625], [1.738, 6.368, 19.12], [4.132, 6.337, 18.207], [5.278, 6.53, 16.248], [2.56, 0.926, 18.73], [3.775, 8.068, 16.452], [7.98, 4.351, 21.932], [1.688, 1.156, 16.929], [6.511, 0.976, 20.52], [3.792, 9.917, 18.202], [8.82, 0.471, 14.394], [6.741, 2.79, 22.414], [9.372, 6.084, 21.944], [3.897, 0.978, 20.57], [4.098, 6.066, 22.455], [2.787, 8.033, 18.239], [2.773, 1.174, 22.217], [9.179, 1.245, 17.438], [6.377, 4.958, 17.355], [10.484, 9.738, 16.848], [2.332, 7.992, 14.338], [0.066, 2.274, 15.301], [9.793, 6.527, 14.904], [8.662, 2.846, 13.346], [1.205, 7.872, 16.969], [8.399, 8.513, 13.742], [0.15, 5.958, 16.707], [6.411, 2.822, 13.14]]}, "structure_after_r2SCAN": {"cell_angstrom": [10.5, 10.5, 28.0], "elements": "O O O Si O O O Si Si Si O O O O Si O O O O O O O O O O Si Si O O O Si Si O Si O O Si O O O Si Si Si O Si O O Si O O O O O O O O Si O Si O O Si Si O Si O Si Si O Si O O O Hf O O Hf O O Hf O O O Hf O O Hf Hf Hf O O Hf Hf O O O Hf Hf O O O O O O O Hf O Hf Hf Hf O O O O O O O Hf O O Hf O O Hf O Hf O O O Hf Hf O Hf O O O O O O O O Hf Hf O O Lu La O O O O O Lu La", "tags": "1001110110101101100000101001101011100010000010100111001000101100001101112212211111121222211122112122221221111212122211112211211111112121122221211111111111", "positions_angstrom": [[6.117, 8.344, 11.947], [8.244, 7.063, 5.176], [1.873, 1.411, 6.995], [2.117, 4.401, 10.541], [4.08, 4.66, 16.152], [2.139, 5.984, 10.17], [1.326, 9.439, 7.264], [6.332, 5.159, 10.488], [10.353, 2.991, 9.445], [7.905, 9.722, 8.471], [2.89, 3.014, 14.42], [9.821, 8.393, 6.454], [0.984, 10.004, 14.852], [1.451, 3.722, 11.874], [4.308, 3.884, 6.384], [7.019, 9.784, 9.816], [7.049, 0.228, 12.322], [9.495, 9.501, 8.801], [7.973, 9.884, 5.261], [5.726, 4.216, 5.661], [7.394, 2.097, 5.528], [3.8, 10.243, 7.489], [0.538, 1.468, 13.059], [7.485, 3.846, 7.578], [7.3, 5.784, 9.338], [7.238, 3.66, 5.965], [0.405, 1.994, 6.744], [2.437, 1.221, 11.377], [4.74, 10.464, 11.007], [1.698, 5.361, 7.731], [7.642, 10.102, 13.754], [2.68, 9.256, 8.112], [3.609, 3.84, 10.558], [3.105, 10.217, 11.112], [10.351, 1.981, 10.699], [7.784, 0.582, 7.591], [1.443, 4.853, 6.201], [3.001, 4.612, 5.69], [1.35, 3.58, 9.372], [8.394, 4.509, 5.186], [8.338, 4.94, 8.436], [3.43, 1.327, 7.385], [1.965, 6.646, 8.67], [0.536, 7.417, 8.727], [8.463, 7.586, 14.783], [4.382, 4.26, 7.988], [9.287, 4.189, 9.509], [0.031, 8.687, 7.857], [7.431, 8.528, 7.433], [2.515, 9.692, 9.672], [6.169, 2.783, 15.112], [2.727, 9.242, 12.303], [0.649, 3.451, 6.108], [0.347, 5.81, 5.397], [5.107, 6.108, 10.882], [4.195, 2.248, 6.297], [9.213, 5.822, 5.712], [9.158, 5.789, 7.339], [6.199, 9.765, 11.236], [9.852, 1.128, 5.864], [5.953, 3.576, 10.01], [9.632, 1.947, 13.886], [8.248, 0.815, 6.037], [3.086, 7.684, 8.052], [8.273, 8.459, 6.018], [10.147, 2.132, 8.14], [3.378, 4.55, 14.569], [4.472, 3.322, 9.314], [3.798, 1.894, 8.857], [1.125, 2.106, 11.694], [2.245, 5.699, 14.595], [7.03, 5.041, 11.974], [9.154, 1.248, 20.336], [5.231, 10.084, 21.037], [4.68, 4.782, 13.562], [3.957, 2.942, 22.235], [5.43, 6.405, 20.724], [3.716, 0.244, 15.043], [6.74, 9.567, 19.302], [3.008, 4.813, 18.182], [3.865, 2.823, 18.135], [9.467, 8.065, 19.994], [6.202, 8.184, 17.004], [2.85, 7.967, 21.981], [8.715, 8.504, 16.181], [1.062, 4.618, 20.542], [5.324, 2.872, 20.694], [7.784, 1.205, 21.873], [0.392, 6.614, 20.524], [9.214, 4.253, 17.051], [7.035, 6.739, 14.724], [5.602, 3.132, 16.868], [2.61, 4.621, 21.844], [3.411, 9.922, 22.43], [8.974, 4.128, 20.048], [7.156, 6.852, 19.617], [-0.008, 2.816, 20.801], [7.566, 0.911, 18.433], [6.029, 8.353, 21.526], [6.879, 6.192, 22.222], [3.816, 4.525, 20.199], [6.344, 4.59, 20.318], [1.414, 4.453, 17.106], [8.744, 9.726, 21.835], [1.156, 8.562, 21.072], [7.888, 8.217, 18.158], [1.232, 9.934, 18.69], [5.736, 6.572, 12.797], [0.052, 2.81, 17.091], [8.005, 7.826, 21.396], [9.071, 9.862, 18.473], [9.153, 2.875, 22.354], [6.001, 0.956, 17.193], [1.479, 2.951, 22.407], [1.58, 6.376, 22.286], [1.134, 0.959, 20.866], [4.574, 7.269, 14.243], [2.035, 1.213, 14.749], [9.077, 6.533, 17.975], [0.918, 2.451, 18.943], [10.241, 10.055, 20.273], [3.884, 7.995, 20.323], [6.435, 9.982, 14.79], [5.057, 9.918, 16.221], [6.168, 0.262, 22.612], [7.911, 4.897, 18.387], [6.997, 2.933, 18.425], [1.735, 6.52, 18.962], [4.123, 6.475, 18.036], [5.251, 6.664, 16.101], [2.526, 1.085, 18.536], [3.749, 8.219, 16.301], [7.916, 4.518, 21.72], [1.682, 1.332, 16.742], [6.447, 1.144, 20.308], [3.759, 10.065, 18.051], [8.794, 0.617, 14.308], [6.678, 2.957, 22.203], [9.309, 6.251, 21.732], [3.834, 1.146, 20.359], [4.035, 6.233, 22.244], [2.763, 8.18, 18.078], [2.709, 1.341, 22.005], [9.162, 1.414, 17.268], [6.357, 5.108, 17.144], [10.463, 9.858, 16.68], [2.277, 8.079, 14.232], [0.05, 2.457, 15.122], [9.773, 6.673, 14.684], [8.686, 2.941, 13.133], [1.18, 7.986, 16.796], [8.391, 8.676, 13.561], [0.117, 6.09, 16.495], [6.424, 2.928, 12.946]]}, "run_times": ["melt and quench of 2 cells with the learned potential PET-MAD, 64 runs (154 atoms): 2,233 to 4,545 s each on 4 vCPUs (AMD EPYC, Intel Xeon).", "r²SCAN relaxation, 128 runs (154 atoms): 103 to 852 s each on 16 vCPUs (AMD EPYC, Intel Xeon).", "HSE06 single point, 4 runs (154 atoms): 422 to 694 s each on 16 vCPUs (AMD EPYC)."]}